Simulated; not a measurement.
{"formula": "Y3ONS2", "space_group": "C2/m", "property": "electric field gradients and quadrupole couplings", "method": {"name": "r²SCAN", "program": "dft", "known_error": "In our tests on 74 crystals, 83 quadrupole couplings of various elements lay typically 10% from the measured ones, and within 25% four times in five, though small ones can be far off."}, "notes": ["The gradients are for atoms at rest. Vzz is the tensor's principal value of largest size. A coupling is the size of eQVzz/h, for the isotope's tabulated quadrupole moment Q (Stone, IAEA, INDC(NDS)-0833, 2021). A site's number counts its element's sites in the structure's order.", "The remaining notes are on the crystal's structure and ground state.", "The gap in r²SCAN is typically 20 to 30% too narrow, by our tests."], "caution": "Some of these results are doubtful; see the notes after them.", "values": {"sites": {"Y1": {"Vzz_1e21_V_per_m2": 11.8, "asymmetry": 0.06}, "Y2": {"Vzz_1e21_V_per_m2": -7.04, "asymmetry": 0.04}, "Y3": {"Vzz_1e21_V_per_m2": 3.61, "asymmetry": 0.35}, "O": {"Vzz_1e21_V_per_m2": -1.41, "asymmetry": 0.89, "isotope": "17O", "quadrupole_coupling_size_MHz": 0.875, "highest_NQR_line_MHz": 0.236}, "N": {"Vzz_1e21_V_per_m2": -1.73, "asymmetry": 0.33, "Vzz_axis": "at 30° to its shortest bond (to Y)", "isotope": "14N", "quadrupole_coupling_size_MHz": 0.857, "highest_NQR_line_MHz": 0.713}, "S1": {"Vzz_1e21_V_per_m2": 2.04, "asymmetry": 0.1, "isotope": "33S", "quadrupole_coupling_size_MHz": 3.43, "highest_NQR_line_MHz": 1.72}, "S2": {"Vzz_1e21_V_per_m2": -0.66, "asymmetry": 0.38, "isotope": "33S", "quadrupole_coupling_size_MHz": 1.1, "highest_NQR_line_MHz": 0.563}}}, "structure": {"cell": {"a": 15.134, "b": 3.825, "c": 9.522, "beta": 99.54}, "sites": [["Y", "4i", 0.0524, 0, 0.2625], ["Y", "4i", 0.1967, 0, 0.672], ["Y", "4i", 0.3895, 0, 0.0555], ["O", "4i", 0.4599, 0, 0.8613], ["N", "4i", 0.0951, 0, 0.8055], ["S", "4i", 0.2152, 0, 0.1519], ["S", "4i", 0.3648, 0, 0.5302]], "relaxed_in": "r²SCAN", "starting_structure": "a calculated one, made by putting other elements into a structure from the Materials Project or the Crystallography Open Database and relaxing it with the learned potential PET-OMat"}, "ground_state": {"method": "r²SCAN", "program": "dft", "energy_above_hull_meV_per_atom": 7, "magnetic_order": "none"}, "notes_on_the_results": {"notes": ["By Löwdin's projections, N's p orbital along the axis of Vzz holds 1.44 electrons, and the two across it 1.41 each on average. These counts move charge from anions to cations, so they compare only between sites with like neighbours, and to about 0.03 electron. In our tests an imbalance of under 0.2 electron followed the gradient poorly.", "Where the asymmetry is near 1, Vzz's sign and axis say little."]}, "run_times": {"this_property": ["r²SCAN single point with electric field gradients (14 atoms, 144 k-points): 20 s on 4 vCPUs (AMD EPYC).", "r²SCAN single point (14 atoms, 144 k-points): 30 s on 4 vCPUs (AMD EPYC).", "Together these used 3.3 vCPU-minutes."]}}